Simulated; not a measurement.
{"formula": "GaAl7N8", "space_group": "Cm", "property": "a dopant's or impurity's charge states, levels and formation energy", "of": {"defect": "Pt on Al's site", "site": ["Al", "2a", 0.5827, 0, 0.666]}, "series": ["Guests on Al's site in GaAl7N8 (Cm)", "Pt on Al's site in different crystals"], "results": {"r²SCAN": {"method": {"name": "r²SCAN supercell at one k-point, searched from several starting structures in PBEsol, corrected for its size, and set against HSE06's band edges, with the energies of the states that are stable or nearly so from a larger supercell of 128 atoms", "program": "VASP 6.6.1 for the supercells and the alignment of the band edges, and our DFT code for the host's permittivities, gap in HSE06 and competing phases, with our own scripts for the search, the relaxations and the size correction", "known_error": "As it's run here, against 33 measured levels of 4d and 5d metals on a site (21 in Si or Ge), this method was 0.18 eV off on average, or 14% of the gap (35% at worst), and mostly too high, where guessing mid-gap is 26% off. Any that it didn't find in the gap (5) count as at its edge. That passed our mark. The tests of the method as it's run here weren't blind: the calculation, and our rules for which values count, were refined after results on those cases had been seen, though nothing was fitted to them. Formation energies were checked only for 8 interstitial 3d metals in Si, and were 0.43 eV (16%) from measured ones on average, and mostly too low.", "formation_energies": "They are VASP's, all lowered by 0.05 eV, which is our DFT code's difference from it on single points at a charge of 0, each with its own elements. That is because VASP's PAW files here are lighter."}, "values": {"host_band_gap_in_HSE06_eV": 5.23, "stable_charges": [3, 2, 1, 0, -1, -2, -3], "transition_levels": [{"charges": "+3/+2", "above_valence_band_eV": 0.1, "below_conduction_band_eV": 5.12}, {"charges": "+2/+1", "above_valence_band_eV": 0.71, "below_conduction_band_eV": 4.52}, {"charges": "+1/0", "above_valence_band_eV": 1.66, "below_conduction_band_eV": 3.57}, {"charges": "0/-1", "above_valence_band_eV": 2.92, "below_conduction_band_eV": 2.31}, {"charges": "-1/-2", "above_valence_band_eV": 3.67, "below_conduction_band_eV": 1.56}, {"charges": "-2/-3", "above_valence_band_eV": 4.3, "below_conduction_band_eV": 0.93}], "formation_energy_with_fermi_level_at_valence_band_top_eV": {"+3": 4.44, "+2": 4.55, "+1": 5.26, "0": 6.91, "-1": 9.83, "-2": 13.5, "-3": 17.8}, "formation_energy_with_fermi_level_in_mid_gap_eV": 6.91, "growth_for_these_energies": {"favours_the_defect": "most", "chemical_potentials_from_elements_at_0_K_eV": {"Pt": -1.36, "Al": -2.23}, "in_equilibrium_with": ["N₂ gas at 1000 K and 1 bar", "solid PtGa₂ from the Materials Project", "solid GaN from the Materials Project", "solid AlN from the Materials Project"]}, "unpaired_electrons": {"+3": 0, "+2": 1, "+1": 2, "0": 3, "-1": 2, "-2": 1, "-3": 0}, "capture_of_a_carrier": {"charge_before": -1, "captures": "hole", "zero_phonon_line_eV": 2.92, "relaxation_energy_eV": 0.78, "mean_phonon_energy_meV": 57, "huang_rhys_factor": 13.8, "classical_barrier_to_nonradiative_capture_eV": 1.47, "emission_peak_if_radiative_eV": 2.14, "emission_width_at_300_K_eV": 0.55}}, "bader_charges": {"method": "Bader's partition of r²SCAN's density in our DFT code, on VASP's structures and spins, in units of e. They are usually much smaller than formal charges.", "by_the_cell's_charge": {"+3": {"guest": 1.19, "atom_that_it_replaces": 2.5, "nearest_neighbours": [{"element": "N", "count": 4, "mean_charge": -1.64, "in_the_perfect_crystal": -2.45}]}, "+2": {"guest": 1.03, "atom_that_it_replaces": 2.5, "nearest_neighbours": [{"element": "N", "count": 4, "mean_charge": -1.77, "in_the_perfect_crystal": -2.45}]}, "+1": {"guest": 0.85, "atom_that_it_replaces": 2.5, "nearest_neighbours": [{"element": "N", "count": 4, "mean_charge": -1.9, "in_the_perfect_crystal": -2.45}]}, "0": {"guest": 0.64, "atom_that_it_replaces": 2.5, "nearest_neighbours": [{"element": "N", "count": 4, "mean_charge": -2.01, "in_the_perfect_crystal": -2.45}]}, "−1": {"guest": 0.3, "atom_that_it_replaces": 2.5, "nearest_neighbours": [{"element": "N", "count": 4, "mean_charge": -2.11, "in_the_perfect_crystal": -2.45}]}, "−2": {"guest": -0.12, "atom_that_it_replaces": 2.5, "nearest_neighbours": [{"element": "N", "count": 4, "mean_charge": -2.19, "in_the_perfect_crystal": -2.45}]}, "−3": {"guest": -0.63, "atom_that_it_replaces": 2.5, "nearest_neighbours": [{"element": "Al", "count": 1, "mean_charge": 2.49, "in_the_perfect_crystal": 2.5}, {"element": "N", "count": 4, "mean_charge": -2.25, "in_the_perfect_crystal": -2.45}]}}}, "second_code": {"method": "Our DFT code repeated the stable states in r²SCAN as single points on VASP's structures and spins, with its own PAW files and its own energies of the elements. It then searched each for a lower electronic state, with the spin free and the atoms held. The structures, the band edges, any change in a larger supercell and any hydrogen-like estimate are taken from the first calculation, so those aren't checked.", "levels_above_valence_band": {"(+3/+2)": {"VASP_eV": 0.1, "dft_eV": 0.14, "difference_as_percent_of_the_gap": 0.7}, "(+2/+1)": {"VASP_eV": 0.71, "dft_eV": 0.73, "difference_as_percent_of_the_gap": 0.5}, "(+1/0)": {"VASP_eV": 1.66, "dft_eV": 1.67, "difference_as_percent_of_the_gap": 0.2}, "(0/−1)": {"VASP_eV": 2.92, "dft_eV": 2.93, "difference_as_percent_of_the_gap": 0.2}, "(−1/−2)": {"VASP_eV": 3.67, "dft_eV": 3.66, "difference_as_percent_of_the_gap": -0.2}, "(−2/−3)": {"VASP_eV": 4.3, "dft_eV": 4.29, "difference_as_percent_of_the_gap": -0.2}}, "formation_energy_from_the_elements_in_mid_gap": {"VASP_eV": 7.83, "dft_eV": 7.78, "difference_as_percent": -0.7}, "search_by_charge": {"+3": "It found no state more than 0.05 eV lower.", "+2": "It found no state more than 0.05 eV lower.", "+1": "It found no state more than 0.05 eV lower.", "0": "It found no state more than 0.05 eV lower.", "−1": "It found no state more than 0.05 eV lower.", "−2": "It found no state more than 0.05 eV lower.", "−3": "It found no state more than 0.05 eV lower."}}, "g0w0": {"method": "Our DFT code ran G₀W₀ from r²SCAN, without spin–orbit coupling, on the host's own cell, with a k-mesh of 3×3×3, and on the defect's closed shells, with the supercell's 64 sites and one k-point. A closed shell's quasiparticle gives the level with the atoms held, and our own code corrects that for the cell's size, taking its charge as a point. VASP's energy of the relaxation that follows is added where an electron leaves, and subtracted where one arrives. A level that takes several electrons at once is the mean of its steps. These levels weren't converged in the cell's size or checked against measurements, and a d or f level can depend strongly on the functional from which G₀W₀ starts.", "host's_gap_eV": 5.96, "levels": {"(+3/+2)": {"r²SCAN's_level_as_percent_of_HSE06's_gap": 2, "G₀W₀'s_level_above_its_valence_band_eV": 0.07, "as_percent_of_its_gap": 1, "steps": [{"from_charge": 3, "to_charge": 2, "G₀W₀'s_level_with_the_atoms_held_eV": 0.56, "r²SCAN's_relaxation_energy_eV": 0.61, "change_in_a_larger_supercell_eV": 0.11}]}, "(−2/−3)": {"r²SCAN's_level_as_percent_of_HSE06's_gap": 82, "G₀W₀'s_level_above_its_valence_band_eV": 4.54, "as_percent_of_its_gap": 76, "steps": [{"from_charge": -3, "to_charge": -2, "G₀W₀'s_level_with_the_atoms_held_eV": 3.7, "r²SCAN's_relaxation_energy_eV": 0.74, "change_in_a_larger_supercell_eV": 0.1}]}}}}, "HSE06": {"method": {"name": "HSE06 supercell at one k-point, with the atoms relaxed from where r²SCAN left them after a search in PBEsol, and corrected for its size, with r²SCAN's changes of energy in a larger supercell of 128 atoms", "program": "Our DFT code, after the semilocal runs in VASP 6.6.1, with our own scripts for the search, the relaxations and the size correction", "known_error": "As it's run here, against 33 measured levels of 4d and 5d metals on a site (21 in Si or Ge), this method was 0.12 eV off on average, or 10% of the gap (32% at worst), and mostly too high, where guessing mid-gap is 26% off. Any that it didn't find in the gap (6) count as at its edge. That passed our mark. The tests of the method as it's run here weren't blind: the calculation, and our rules for which values count, were refined after results on those cases had been seen, though nothing was fitted to them."}, "values": {"host_band_gap_eV": 5.23, "stable_charges": [2, 1, 0, -1, -2, -3], "transition_levels": [{"charges": "+2/+1", "above_valence_band_eV": 0.48, "below_conduction_band_eV": 4.75}, {"charges": "+1/0", "above_valence_band_eV": 1.46, "below_conduction_band_eV": 3.77}, {"charges": "0/-1", "above_valence_band_eV": 2.76, "below_conduction_band_eV": 2.47}, {"charges": "-1/-2", "above_valence_band_eV": 3.52, "below_conduction_band_eV": 1.71}, {"charges": "-2/-3", "above_valence_band_eV": 4.24, "below_conduction_band_eV": 0.99}], "capture_of_a_carrier": {"charge_before": -1, "captures": "hole", "zero_phonon_line_eV": 2.76, "relaxation_energy_eV": 0.74, "mean_phonon_energy_meV": 62, "huang_rhys_factor": 12.0, "classical_barrier_to_nonradiative_capture_eV": 1.36, "emission_peak_if_radiative_eV": 2.01, "emission_width_at_300_K_eV": 0.55}}}, "DD-RSH-CAM": {"method": {"name": "DD-RSH-CAM supercell at one k-point, with the atoms relaxed from where r²SCAN left them after a search in PBEsol, and corrected for its size, with r²SCAN's changes of energy in a larger supercell of 128 atoms", "program": "Our DFT code, after the semilocal runs in VASP 6.6.1, with our own scripts for the search, the relaxations and the size correction", "known_error": "As it's run here, against 31 measured levels of 4d and 5d metals on a site (21 in Si or Ge), this method was 0.17 eV off on average, or 13% of the gap (32% at worst), and mostly too high, where guessing mid-gap is 25% off. Any that it didn't find in the gap (6) count as at its edge. That passed our mark. It gave no value for 2 more. The tests of the method as it's run here weren't blind: the calculation, and our rules for which values count, were refined after results on those cases had been seen, though nothing was fitted to them."}, "values": {"host_band_gap_eV": 5.99, "stable_charges": [3, 2, 1, 0, -1, -2, -3], "transition_levels": [{"charges": "+3/+2", "above_valence_band_eV": 0.27, "below_conduction_band_eV": 5.72}, {"charges": "+2/+1", "above_valence_band_eV": 0.87, "below_conduction_band_eV": 5.12}, {"charges": "+1/0", "above_valence_band_eV": 1.83, "below_conduction_band_eV": 4.16}, {"charges": "0/-1", "above_valence_band_eV": 3.32, "below_conduction_band_eV": 2.66}, {"charges": "-1/-2", "above_valence_band_eV": 4.12, "below_conduction_band_eV": 1.87}, {"charges": "-2/-3", "above_valence_band_eV": 4.86, "below_conduction_band_eV": 1.13}], "capture_of_a_carrier": {"charge_before": -1, "captures": "hole", "zero_phonon_line_eV": 3.32, "relaxation_energy_eV": 0.74, "mean_phonon_energy_meV": 65, "huang_rhys_factor": 11.5, "classical_barrier_to_nonradiative_capture_eV": 2.24, "emission_peak_if_radiative_eV": 2.58, "emission_width_at_300_K_eV": 0.56}}}}, "agreement": "The functionals r²SCAN, HSE06 and DD-RSH-CAM agree that this defect can turn positive (a donor level) or negative (an acceptor level), but not on its charges: in r²SCAN and DD-RSH-CAM it is stable at a charge of +3, +2, +1, 0, −1, −2 and −3; in HSE06 at +2, +1, 0, −1, −2 and −3. A level counts here however deep it is, and needn't dope the crystal. Of the levels that can be compared, (+2/+1) differs most: r²SCAN, HSE06 and DD-RSH-CAM put it 14%, 9% and 15% of the way up their gaps, and differ by 6% of the gap. These results aren't independent: the hybrids start from r²SCAN's structures and spins, or from each other's, and try no other charge, and r²SCAN takes HSE06's band edges.", "formation_energy_from_the_elements_in_mid_gap": {"about": "The guest comes from its element at 0 K, and any atom that it replaces returns to its own, so no compound limits their chemical potentials. The Fermi level is in the middle of HSE06's gap, and each method has its own lowest charge there. The elements have r²SCAN's structures and magnetic orders in each method, but for weak moments and moves worth under 0.05 eV, and any change that r²SCAN found in a larger supercell is added in each. Unless it's noted otherwise, the r²SCAN and rev-vdW-DF2 values are VASP's, shifted by our DFT code's difference from it on single points in r²SCAN. The HSE06 value comes from the same code and supercells as its levels, with no dispersion forces. The rev-vdW-DF2 value comes from single points in VASP on r²SCAN's structures and spins, at each charge within 0.5 eV of the lowest in r²SCAN. HSE06's and rev-vdW-DF2's formation energies haven't been checked against measurements. HSE06's value rests on elemental Pt, and a hybrid is poorly suited to a metal with partly filled d bands.", "r²SCAN": {"program": "VASP, shifted towards our DFT code", "charge": 0, "energy_eV": 7.78}, "HSE06": {"program": "our DFT code", "charge": 0, "energy_eV": 7.64, "by_charge_with_fermi_level_at_valence_band_top_eV": {"+2": 5.7, "+1": 6.18, "0": 7.64, "−1": 10.4, "−2": 13.91, "−3": 18.15}}, "rev-vdW-DF2": {"program": "VASP, shifted towards our DFT code", "charge": 0, "energy_eV": 7.76}, "agreement": {"on_the_sign": "they agree", "spread_eV": 0.14, "spread_as_percent_of_the_mean_size": 2}}, "explaining_quantities": {"about": "These are for the first supercell, and the charges that came out stable, except those whose energy is only an estimate. Each functional relaxes from the last one's structure, and stops once it's predicted to gain under 8 meV more (16 in r²SCAN, after its first step), so distances may be a few hundredths of an Å off its own minimum, or still the last one's. One k-point can split bonds that should be equal, by as much as 6% for a soft centre in a narrow gap, and so a splitting of that size doesn't show a real distortion. A guest's move off its site may be false too. Orbitals are Kohn–Sham ones at the supercell's one k-point, which misses the band edges, and count from that functional's own valence-band top with no correction for the cell's charge, so they aren't transition levels. The nearest atoms needn't all be bonded.", "host_band_edges_on_r²SCAN's_structure_with_the_mean_potentials_aligned": {"r²SCAN": {"valence_band_top_eV": 0.0, "conduction_band_bottom_eV": 4.48}, "HSE06": {"valence_band_top_eV": -0.63, "conduction_band_bottom_eV": 4.59}}, "host_static_permittivity_in_r²SCAN_principal_values": [8.0, 8.0, 9.3], "r²SCAN": {"moments_and_shares": "within VASP's atomic spheres", "nearest_atoms_of_the_replaced_atom_Å": {"N": [1.89, 1.89, 1.89, 1.91]}, "by_charge": {"+3": {"nearest_atoms_Å": {"N": [1.94, 1.94, 1.94, 1.99]}, "guest_off_its_site_Å": 0.08, "largest_move_of_a_host_atom_Å": 0.11, "the_cell's_moment_μB": 0, "highest_filled_orbital": {"eV": -0.37, "percent_on_the_guest": 2}, "lowest_empty_orbital": {"eV": 0.63, "percent_on_the_guest": 48}}, "+2": {"nearest_atoms_Å": {"N": [1.99, 2.0, 2.0, 2.03]}, "guest_off_its_site_Å": 0.1, "largest_move_of_a_host_atom_Å": 0.17, "the_cell's_moment_μB": 1, "moment_on_the_guest_μB": 0.42, "highest_filled_orbital": {"eV": 0.37, "percent_on_the_guest": 46}, "lowest_empty_orbital": {"eV": 0.92, "percent_on_the_guest": 49}}, "+1": {"nearest_atoms_Å": {"N": [2.03, 2.04, 2.08, 2.08]}, "guest_off_its_site_Å": 0.06, "largest_move_of_a_host_atom_Å": 0.2, "the_cell's_moment_μB": 2, "moment_on_the_guest_μB": 0.87, "highest_filled_orbital": {"eV": 0.75, "percent_on_the_guest": 47}, "lowest_empty_orbital": {"eV": 1.37, "percent_on_the_guest": 52}}, "0": {"nearest_atoms_Å": {"N": [2.11, 2.11, 2.11, 2.12]}, "guest_off_its_site_Å": 0.06, "largest_move_of_a_host_atom_Å": 0.26, "the_cell's_moment_μB": 3, "moment_on_the_guest_μB": 1.4, "highest_filled_orbital": {"eV": 1.08, "percent_on_the_guest": 49}, "lowest_empty_orbital": {"eV": 2.17, "percent_on_the_guest": 62}}, "-1": {"nearest_atoms_Å": {"N": [2.09, 2.2, 2.2, 2.21]}, "guest_off_its_site_Å": 0.33, "largest_move_of_a_host_atom_Å": 0.51, "the_cell's_moment_μB": 2, "moment_on_the_guest_μB": 0.98, "highest_filled_orbital": {"eV": 1.71, "percent_on_the_guest": 62}, "lowest_empty_orbital": {"eV": 2.56, "percent_on_the_guest": 65}}, "-2": {"nearest_atoms_Å": {"N": [2.09, 2.2, 2.19, 2.51]}, "guest_off_its_site_Å": 0.48, "largest_move_of_a_host_atom_Å": 0.56, "the_cell's_moment_μB": 1, "moment_on_the_guest_μB": 0.52, "highest_filled_orbital": {"eV": 2.11, "percent_on_the_guest": 61}, "lowest_empty_orbital": {"eV": 2.83, "percent_on_the_guest": 66}}, "-3": {"nearest_atoms_Å": {"N": [2.12, 2.16, 2.51, 2.52], "Al": [2.43]}, "guest_off_its_site_Å": 0.58, "largest_move_of_a_host_atom_Å": 0.56, "the_cell's_moment_μB": 0, "highest_filled_orbital": {"eV": 2.19, "percent_on_the_guest": 55}, "lowest_empty_orbital": {"eV": 5.47, "percent_on_the_guest": 7}}}}, "HSE06": {"moments_and_shares": "Hirshfeld's and Voronoi's, in our DFT code", "nearest_atoms_of_the_replaced_atom_Å": {"N": [1.89, 1.89, 1.89, 1.91]}, "by_charge": {"+2": {"nearest_atoms_Å": {"N": [1.96, 1.97, 1.97, 2.0]}, "guest_off_its_site_Å": 0.12, "largest_move_of_a_host_atom_Å": 0.16, "the_cell's_moment_μB": 1, "moment_on_the_guest_μB": 0.43, "highest_filled_orbital": {"eV": 0.31, "percent_on_the_guest": 31}, "lowest_empty_orbital": {"eV": 1.84, "percent_on_the_guest": 37}}, "+1": {"nearest_atoms_Å": {"N": [2.0, 2.02, 2.06, 2.06]}, "guest_off_its_site_Å": 0.07, "largest_move_of_a_host_atom_Å": 0.18, "the_cell's_moment_μB": 2, "moment_on_the_guest_μB": 0.91, "highest_filled_orbital": {"eV": 0.71, "percent_on_the_guest": 32}, "lowest_empty_orbital": {"eV": 2.34, "percent_on_the_guest": 40}}, "0": {"nearest_atoms_Å": {"N": [2.09, 2.09, 2.09, 2.1]}, "guest_off_its_site_Å": 0.04, "largest_move_of_a_host_atom_Å": 0.23, "the_cell's_moment_μB": 3, "moment_on_the_guest_μB": 1.5, "highest_filled_orbital": {"eV": 1.06, "percent_on_the_guest": 34}, "lowest_empty_orbital": {"eV": 3.08, "percent_on_the_guest": 46}}, "-1": {"nearest_atoms_Å": {"N": [2.1, 2.17, 2.17, 2.17]}, "guest_off_its_site_Å": 0.28, "largest_move_of_a_host_atom_Å": 0.47, "the_cell's_moment_μB": 2, "moment_on_the_guest_μB": 1.08, "highest_filled_orbital": {"eV": 1.75, "percent_on_the_guest": 45}, "lowest_empty_orbital": {"eV": 3.54, "percent_on_the_guest": 50}}, "-2": {"nearest_atoms_Å": {"N": [2.09, 2.17, 2.17, 2.49]}, "guest_off_its_site_Å": 0.43, "largest_move_of_a_host_atom_Å": 0.52, "the_cell's_moment_μB": 1, "moment_on_the_guest_μB": 0.58, "highest_filled_orbital": {"eV": 2.12, "percent_on_the_guest": 43}, "lowest_empty_orbital": {"eV": 3.92, "percent_on_the_guest": 51}}, "-3": {"nearest_atoms_Å": {"N": [2.1, 2.14, 2.5, 2.5], "Al": [2.45]}, "guest_off_its_site_Å": 0.56, "largest_move_of_a_host_atom_Å": 0.53, "the_cell's_moment_μB": 0, "highest_filled_orbital": {"eV": 2.35, "percent_on_the_guest": 39}, "lowest_empty_orbital": {"eV": 6.27, "percent_on_the_guest": 3}}}}, "DD-RSH-CAM": {"moments_and_shares": "Hirshfeld's and Voronoi's, in our DFT code", "nearest_atoms_of_the_replaced_atom_Å": {"N": [1.89, 1.89, 1.89, 1.91]}, "by_charge": {"+3": {"nearest_atoms_Å": {"N": [1.9, 1.9, 1.9, 1.96]}, "guest_off_its_site_Å": 0.08, "largest_move_of_a_host_atom_Å": 0.12, "the_cell's_moment_μB": 0, "highest_filled_orbital": {"eV": -0.41, "percent_on_the_guest": 1}, "lowest_empty_orbital": {"eV": 2.5, "percent_on_the_guest": 35}}, "+2": {"nearest_atoms_Å": {"N": [1.97, 1.97, 1.98, 1.99]}, "guest_off_its_site_Å": 0.11, "largest_move_of_a_host_atom_Å": 0.16, "the_cell's_moment_μB": 1, "moment_on_the_guest_μB": 0.43, "highest_filled_orbital": {"eV": 0.22, "percent_on_the_guest": 29}, "lowest_empty_orbital": {"eV": 2.79, "percent_on_the_guest": 37}}, "+1": {"nearest_atoms_Å": {"N": [1.99, 2.01, 2.07, 2.07]}, "guest_off_its_site_Å": 0.06, "largest_move_of_a_host_atom_Å": 0.18, "the_cell's_moment_μB": 2, "moment_on_the_guest_μB": 0.93, "highest_filled_orbital": {"eV": 0.57, "percent_on_the_guest": 29}, "lowest_empty_orbital": {"eV": 3.26, "percent_on_the_guest": 40}}, "0": {"nearest_atoms_Å": {"N": [2.09, 2.09, 2.09, 2.1]}, "guest_off_its_site_Å": 0.03, "largest_move_of_a_host_atom_Å": 0.22, "the_cell's_moment_μB": 3, "moment_on_the_guest_μB": 1.56, "highest_filled_orbital": {"eV": 0.91, "percent_on_the_guest": 30}, "lowest_empty_orbital": {"eV": 4.15, "percent_on_the_guest": 46}}, "-1": {"nearest_atoms_Å": {"N": [2.13, 2.17, 2.17, 2.17]}, "guest_off_its_site_Å": 0.24, "largest_move_of_a_host_atom_Å": 0.46, "the_cell's_moment_μB": 2, "moment_on_the_guest_μB": 1.17, "highest_filled_orbital": {"eV": 1.78, "percent_on_the_guest": 42}, "lowest_empty_orbital": {"eV": 4.67, "percent_on_the_guest": 51}}, "-2": {"nearest_atoms_Å": {"N": [2.11, 2.18, 2.18, 2.5]}, "guest_off_its_site_Å": 0.41, "largest_move_of_a_host_atom_Å": 0.51, "the_cell's_moment_μB": 1, "moment_on_the_guest_μB": 0.64, "highest_filled_orbital": {"eV": 2.16, "percent_on_the_guest": 42}, "lowest_empty_orbital": {"eV": 5.13, "percent_on_the_guest": 53}}, "-3": {"nearest_atoms_Å": {"N": [2.09, 2.14, 2.53, 2.53], "Al": [2.44]}, "guest_off_its_site_Å": 0.58, "largest_move_of_a_host_atom_Å": 0.53, "the_cell's_moment_μB": 0, "highest_filled_orbital": {"eV": 2.47, "percent_on_the_guest": 39}, "lowest_empty_orbital": {"eV": 7.13, "percent_on_the_guest": 3}}}}}, "structure": {"host": {"relaxed_in": "r²SCAN", "relaxed_by": "our DFT code", "cell": {"a": 10.019, "b": 6.231, "c": 7.364, "beta": 132.87}, "sites": [["Ga", "2a", 0, 0, 0], ["Al", "2a", 0.0854, 0, 0.6667], ["Al", "2a", 0.5012, 0, 0.0005], ["Al", "2a", 0.5827, 0, 0.666], ["Al", "4b", 0.2511, 0.2502, 0.5008], ["Al", "4b", 0.3348, 0.2494, 0.1681], ["N", "2a", 0.3109, 0, 0.0007], ["N", "2a", 0.3929, 0, 0.6667], ["N", "2a", 0.8052, 0, 1], ["N", "2a", 0.8928, 0, 0.6602], ["N", "4b", 0.0613, 0.2506, 0.5008], ["N", "4b", 0.1471, 0.2548, 0.1709]], "starting_structure": "an ordered model of a disordered alloy, made by putting other elements into a structure from the Materials Project or the Crystallography Open Database and relaxing it with the learned potential PET-OMat"}, "defect_in_r²SCAN": {"supercell_vectors_Å": [[-5.009, -6.231, -5.396], [5.009, -6.231, 5.396], [-5.01, -6.231, 5.398]], "the_16_nearest_atoms_from_the_guest_by_charge_Å": {"+3": [["N", 0.51, 0.0, 1.87], ["N", 0.57, -1.62, -0.91], ["N", 0.57, 1.62, -0.91], ["N", -1.99, 0.0, 0.02], ["N", 3.03, 0.0, -0.01], ["Al", 2.55, -1.58, -0.88], ["Al", 2.55, 1.58, -0.89], ["Ga", 2.54, 0.0, 1.85], ["Al", -0.1, 1.56, -2.77], ["Al", -0.1, -1.56, -2.77], ["Al", -2.6, 1.63, -0.91], ["Al", -2.6, -1.63, -0.91], ["Al", -0.09, -3.21, 0.07], ["Al", -0.09, 3.21, 0.07], ["Al", -2.59, 0.0, 1.91], ["Al", -0.1, -1.64, 2.77]], "+2": [["N", 0.47, -0.01, 1.93], ["N", 0.56, -1.63, -1.03], ["N", 0.56, 1.62, -1.03], ["N", -2.03, 0.0, -0.01], ["N", 3.0, 0.0, -0.07], ["Ga", 2.48, 0.0, 1.81], ["Al", 2.5, 1.57, -0.96], ["Al", 2.5, -1.58, -0.96], ["Al", -0.09, 3.17, -0.02], ["Al", -0.1, -3.17, -0.01], ["Al", -0.12, 1.62, 2.73], ["Al", -0.12, -1.64, 2.73], ["Al", -2.61, -0.01, 1.84], ["Al", -2.61, 1.6, -0.96], ["Al", -2.61, -1.61, -0.96], ["Al", -0.11, 1.55, -2.82]], "+1": [["N", -2.03, 0.0, 0.0], ["N", 0.52, 0.0, 1.98], ["N", 0.6, -1.72, -1.01], ["N", 0.6, 1.72, -1.01], ["N", 3.01, 0.0, -0.06], ["Ga", 2.49, 0.0, 1.82], ["Al", 2.5, -1.59, -0.94], ["Al", 2.5, 1.59, -0.94], ["Al", -2.57, -1.6, -0.93], ["Al", -2.57, 1.6, -0.93], ["Al", -2.57, 0.0, 1.85], ["Al", -0.05, -3.17, 0.0], ["Al", -0.05, 3.17, 0.0], ["Al", -0.07, -1.61, 2.74], ["Al", -0.07, 1.61, 2.74], ["Al", -0.06, -1.57, -2.77]], "0": [["N", 0.75, -1.72, -0.96], ["N", 0.75, 1.72, -0.96], ["N", -2.11, 0.0, 0.04], ["N", 0.68, 0.0, 2.01], ["Al", -2.48, 1.59, -0.88], ["Al", -2.48, -1.59, -0.88], ["Al", -2.48, 0.0, 1.87], ["Al", 0.06, 1.57, -2.69], ["Al", 0.06, -1.57, -2.69], ["Al", 0.07, 3.15, 0.04], ["Al", 0.07, -3.15, 0.04], ["Al", 2.62, 1.57, -0.88], ["Al", 2.62, -1.57, -0.88], ["Al", 0.06, -1.59, 2.76], ["Al", 0.06, 1.59, 2.76], ["Ga", 2.6, 0.0, 1.85]], "-1": [["N", -2.08, 0.0, 0.1], ["N", 1.08, -1.69, -0.92], ["N", 1.08, 1.69, -0.92], ["N", 0.97, 0.0, 1.98], ["Al", -2.22, 1.59, -0.84], ["Al", -2.22, -1.59, -0.84], ["Al", -2.24, 0.0, 1.93], ["Al", 0.35, 1.55, -2.62], ["Al", 0.35, -1.56, -2.62], ["Al", 0.36, 3.09, 0.06], ["Al", 0.36, -3.1, 0.06], ["Al", 0.34, 1.56, 2.77], ["Al", 0.34, -1.56, 2.77], ["Al", 2.91, 1.55, -0.84], ["Al", 2.91, -1.55, -0.84], ["Ga", 2.87, 0.0, 1.84]], "-2": [["N", -2.06, 0.0, 0.35], ["N", 1.17, -1.71, -0.72], ["N", 1.17, 1.71, -0.72], ["N", 1.03, 0.0, 2.29], ["Al", -2.13, 1.57, -0.64], ["Al", -2.13, -1.57, -0.64], ["Al", 0.39, 1.52, -2.38], ["Al", 0.39, -1.52, -2.38], ["Al", -2.16, 0.0, 2.16], ["Al", 0.43, 3.07, 0.28], ["Al", 0.43, -3.08, 0.28], ["N", -1.52, 1.61, -2.43], ["N", -1.52, -1.61, -2.43], ["Al", 0.41, 1.54, 2.99], ["Al", 0.41, -1.54, 2.99], ["Al", 2.99, 1.54, -0.63]], "-3": [["N", 1.28, -1.48, -0.81], ["N", -2.08, 0.44, 0.34], ["Al", -2.04, -1.18, -0.61], ["N", 1.12, 2.12, -0.73], ["N", 1.02, 0.37, 2.27], ["Al", 0.36, -1.15, -2.36], ["Al", 0.38, -2.67, 0.27], ["Al", -2.15, 1.96, -0.64], ["Al", 0.39, 1.88, -2.37], ["Al", -2.17, 0.37, 2.14], ["N", -1.56, -1.27, -2.47], ["Al", 0.38, -1.18, 2.94], ["N", -1.53, -2.82, 0.23], ["Al", 3.04, -1.2, -0.65], ["N", -1.52, 1.95, -2.42], ["Al", 0.41, 3.45, 0.26]]}}}, "notes": {"on all the methods": ["Charges from +3 to −3 were calculated, in a supercell of 64 atoms whose images lie 9.6 Å apart. There, at one mean-value k-point, away from Γ, VASP relaxed 200 defect structures with PBEsol, and then, with r²SCAN, the best at each charge that the defect held. A relaxation stops, often at its first step in the second functional, once it is predicted to gain under 4 meV more in the first or 8 meV in the second (16 after its first step), and that gain is counted. One that runs out of steps may have up to 50 meV left. The size correction (after Kumagai and Oba) uses a static permittivity of 8.0 to 9.3 by axis. Of the structures in PBEsol, 60 began from random distortions on the reported site, at charges of +3, +2, +1, 0, −1, −2 and −3. Where PBEsol left other forms near the best there, the lowest few were relaxed in r²SCAN too. Last, six in PBEsol began from the best structure of a nearby charge. That stage found no clearly lower state that is counted. Since the first supercell's size can decide between close structures, six more of them, at charges of −1, −2 and −3, were relaxed in r²SCAN in a larger one too. No clearly lower state came of that. Each of three sites of Al had its own search through the charges. The numbers here are for the site Al3, on which the defect costs least in r²SCAN, to within 0.05 eV, at a charge of 0. Of the five sites that Al has, only three were calculated.", "The levels on the other sites are only for information, and are from r²SCAN's energies in the first supercell, counted from HSE06's valence-band top. On Al5 it costs 0.05 eV more in mid-gap, and has (+3/+2) at 0.02 eV; (+2/+1) at 0.80 eV; (+1/0) at 1.71 eV; (0/−1) at 2.89 eV; (−1/−2) at 3.58 eV; (−2/−3) at 4.38 eV. On Al4 it costs 0.08 eV more in mid-gap, and has (+3/+2) at 0.06 eV; (+2/+1) at 0.96 eV; (+1/0) at 1.67 eV; (0/−1) at 2.94 eV; (−1/−2) at 3.65 eV; (−2/−3) at 4.23 eV.", "Only the nearest neighbours are listed, so longer bonds may be left out.", "An element's sites are numbered in the order in which the structure lists them.", "Every value leaves out spin–orbit coupling, which in r²SCAN hardly changes the host's gap. It is strong in the 5d shell of Pt, so any level or spin that involves that shell is less sure.", "The host was relaxed with its symmetry kept. On a coarser k-mesh that both codes took, VASP's gap with the supercell's PAW files differs from our DFT code's in HSE06 by −0.008 eV (−0.2%), and in DD-RSH-CAM by −0.045 eV (−0.7%). The conduction-band bottom is set by our DFT code's gap, so depths below it from VASP's cells would change by as much against VASP's own.", "DD-RSH-CAM's share of exact exchange comes from the electronic permittivity in r²SCAN, and wasn't made self-consistent. Fitted to the screening in the random-phase approximation on r²SCAN's bands, its inverse range is 1.44 Å⁻¹.", "The search can still miss a lower structure. In 91 settled defects of a random sample, twelve further random starting structures at each charge that they held lowered the least energy at some Fermi level by over 0.1 eV in 11, in r²SCAN's first supercell. The median of those falls was 0.4 eV (17% of the gap), and the largest 1.9 eV. Counting unstable charges too, 27 of 424 states fell by over 0.1 eV. This record's values include no such further random structures.", "To scale any error here, 0.1 eV is 1.9% of this crystal's gap in HSE06. The tests and other runs of ours that the methods' notes cite mostly used earlier builds of the programs."], "on r²SCAN": ["Aligned by the mean electrostatic potential, HSE06's valence-band top lies 0.63 eV below r²SCAN's, and its conduction-band bottom 0.11 eV above r²SCAN's, whose gap is 4.48 eV with the supercell's settings. Unless it is said below, a deep level stays put while those edges move, so its depth changes by that edge's shift.", "With r²SCAN, VASP also relaxed the states that are stable or nearly so in a larger supercell, of 128 atoms whose images lie 11.8 Å apart, and corrected them likewise. That changed their energies by −0.03 eV at +3, +0.09 eV at +2, 0.00 eV at +1, +0.04 eV at 0, +0.07 eV at −1, +0.11 eV at −2 and +0.21 eV at −3. The results include those changes, while the structures and the relaxation that follows a capture are the first cell's. Any other charge takes the change of the nearest one that was repeated. Counting from the valence-band top, the first cell alone gave (+2/+1) at 0.79 eV; (+1/0) at 1.62 eV; (0/−1) at 2.89 eV; (−1/−2) at 3.64 eV; (−2/−3) at 4.20 eV. A still larger cell might move (+3/+2) and (−2/−3) by up to as much again, either way.", "At a charge of +1, with two unpaired electrons and 54% of the atoms' spin on one Pt, it has 4 N at 2.03 to 2.08 Å, where Al had 4 N at 1.89 Å. At a charge of 0, with three unpaired electrons and 59% of the atoms' spin on one Pt, it has 4 N at 2.11 Å, where Al had 4 N at 1.89 Å. At a charge of +2, with one unpaired electron and 51% of the atoms' spin on one Pt, it has 4 N at 1.99 to 2.03 Å, where Al had 4 N at 1.89 Å. At a charge of +3, it has 4 N at 1.94 to 1.99 Å, where Al had 4 N at 1.89 Å. At a charge of −1, with two unpaired electrons and 61% of the atoms' spin on one Pt, it has 4 N at 2.09 to 2.21 Å, where Al had 4 N at 1.89 Å, and lies 0.3 Å off the site.", "These energies put the crystal 2 meV per atom above its competing phases of other formulas, which is within the functional's error, so it is taken as level with them, which narrows the chemical potentials' range or fixes them.", "At a charge of −1 the defect can capture a hole from the valence-band top, which frees 2.92 eV. The atoms then move, by 3.9 amu^½ Å in mass-weighted distance, and give 0.78 eV to phonons, so the emission peaks at 2.14 eV. Of that relaxation, 0.23 eV is the correction for the cell's size, mostly for the ions' polarisation beyond it. The motion and its forces are only those within the cell. By the forces that set off that motion, the phonons' mean energy is 57 meV, and so the Huang–Rhys factor is 14. That makes the band 0.49 eV wide at half its height in the cold, and 0.55 eV at 300 K. The two states' parabolas cross 1.5 eV up, which is the classical barrier to capture without light. Any error in HSE06's gap passes into these energies. Stiff modes rule the phonons' mean energy, so the Huang–Rhys factor is a lower bound. This isn't the light of a transition within Pt's own d or f shells, which wasn't calculated. In our tests of an earlier version of this method in GaN, emission peaks were 0.15 to 0.9 eV too low, or 4 to 26% of its gap.", "Where Pt has a partly filled d or f shell, its levels are less sure, since r²SCAN misplaces such a shell. That near the valence-band top, and at so high a charge, (+3/+2) may not lie in the gap at all, given the error of the correction for the cell's size.", "N₂ is taken as no richer than at 1000 K and 1 bar, and all else is at 0 K.", "The size correction reaches 2.6 eV in the first supercell, so the energy at a charge of +3 and −3 is less sure. The level (+3/+2) lies inside r²SCAN's own valence band, and would leave the gap if it moved with that edge to HSE06's. Its structure at a charge of −2 and −3 isn't described here, and may differ by bonds that are broken or made. HSE06 often makes so wide a gap too narrow, by a few tenths of an eV or, in the widest, by over 2 eV, so levels may lie further from one edge or both than is given, and one just inside the true gap may be missed. The edges' error also passes into the formation energies of charged states, and of those with a shallow or localised carrier.", "The chemical potentials rest on energies at 0 K in r²SCAN, by our DFT code, of the elements, the host and any competing phases, each relaxed within its symmetry and searched for lower magnetic states in small cells. Those phases were picked from lists of known and predicted crystals by earlier calculations and learned potentials' estimates, so one may have been missed. Unmeasured cells that seem to be only the host with a little of the guest weren't counted."], "on HSE06": ["Our DFT code then relaxed the perfect cell and seven of the defect's structures in HSE06, on the same lattice. The perfect cell's atoms moved by up to 0.01 Å, which gained 0.01 eV, and the defect's structures were given the same moves beforehand. The valence-band top and the gap of 5.23 eV are HSE06's by our DFT code for the crystal's own cell, whose atoms were relaxed likewise, but on a k-mesh and with its symmetry kept. That hardly changed the gap.", "At each structure's end our DFT code searched for a lower electronic state, with the net spin free. The atoms were held in that search, so it can miss a state that is lower only once they have moved. For the states that count it found none more than 0.03 eV lower.", "With r²SCAN, VASP also relaxed the states that are stable or nearly so in a larger supercell, of 128 atoms whose images lie 11.8 Å apart, and corrected them likewise. That changed their energies by −0.03 eV at +3, +0.09 eV at +2, 0.00 eV at +1, +0.04 eV at 0, +0.07 eV at −1, +0.11 eV at −2 and +0.21 eV at −3. HSE06 wasn't run in that cell, and its energies at those charges are given the same changes. A still larger cell might move a level by up to as much again, either way. Any other charge takes the change of the nearest one that was repeated.", "As the Fermi level rises through the gap, the defect's charge goes from +2 to +1, then 0, then −1, then −2, then −3. (+2/+1) lies 0.48 eV above the valence-band top and 4.75 eV below the conduction-band bottom. (+1/0) lies 1.46 eV above the valence-band top and 3.77 eV below the conduction-band bottom. (0/−1) lies 2.76 eV above the valence-band top and 2.47 eV below the conduction-band bottom. (−1/−2) lies 3.52 eV above the valence-band top and 1.71 eV below the conduction-band bottom. (−2/−3) lies 4.24 eV above the valence-band top and 0.99 eV below the conduction-band bottom.", "Counting from the valence-band top, the study from r²SCAN's energies, in the same gap, has (+3/+2) at 0.11 eV; (+2/+1) at 0.71 eV; (+1/0) at 1.66 eV; (0/−1) at 2.92 eV; (−1/−2) at 3.67 eV; (−2/−3) at 4.30 eV.", "At a charge of +1, with two unpaired electrons and 45% of the atoms' spin on one Pt, it has 4 N at 2.00 to 2.06 Å, where Al had 4 N at 1.90 Å. At a charge of +2, with one unpaired electron and 42% of the atoms' spin on one Pt, it has 4 N at 1.96 to 2.00 Å, where Al had 4 N at 1.90 Å. At a charge of 0, with three unpaired electrons and 50% of the atoms' spin on one Pt, it has 4 N at 2.09 Å, where Al had 4 N at 1.90 Å. At a charge of −1, with two unpaired electrons and 54% of the atoms' spin on one Pt, it has 4 N at 2.10 to 2.17 Å, where Al had 4 N at 1.90 Å, and lies 0.3 Å off the site. At a charge of −2, with one unpaired electron and 58% of the atoms' spin on one Pt, it has 4 N at 2.09 to 2.49 Å, where Al had 4 N at 1.90 Å, and lies 0.4 Å off the site.", "The defect's own relaxation in HSE06 gained 0.06 eV at +3, 0.04 eV at +2, 0.03 eV at +1, 0.03 eV at 0, 0.04 eV at −1, 0.03 eV at −2 and 0.03 eV at −3.", "At a charge of −1 the defect can capture a hole from the valence-band top, which frees 2.76 eV. The atoms then move, by 3.5 amu^½ Å in mass-weighted distance, and give 0.74 eV to phonons, so the emission peaks at 2.01 eV. Of that relaxation, 0.24 eV is the correction for the cell's size, mostly for the ions' polarisation beyond it. The motion and its forces are only those within the cell. By the forces that set off that motion, the phonons' mean energy is 62 meV, and so the Huang–Rhys factor is 12. That makes the band 0.51 eV wide at half its height in the cold, and 0.55 eV at 300 K. The two states' parabolas cross 1.4 eV up, which is the classical barrier to capture without light. Any error in HSE06's gap passes into these energies. Stiff modes rule the phonons' mean energy, so the Huang–Rhys factor is a lower bound. This isn't the light of a transition within Pt's own d or f shells, which wasn't calculated. This hybrid's light, as it's calculated here, wasn't checked against measurement.", "Where Pt has a partly filled d or f shell, its levels are less sure, since its starting structures and spins come from semilocal functionals, and a hybrid too can misplace such a shell.", "HSE06 often makes so wide a gap too narrow, by a few tenths of an eV or, in the widest, by over 2 eV, so levels may lie further from one edge or both than is given, and one just inside the true gap may be missed."], "on DD-RSH-CAM": ["Our DFT code then relaxed the perfect cell and seven of the defect's structures in DD-RSH-CAM, on the same lattice. The perfect cell's atoms moved by up to 0.01 Å, which gained 0.00 eV, and the defect's structures were given the same moves beforehand. The valence-band top and the gap of 5.99 eV are DD-RSH-CAM's by our DFT code for the crystal's own cell, whose atoms were relaxed likewise, but on a k-mesh and with its symmetry kept. That hardly changed the gap. DD-RSH-CAM's share of exact exchange falls from 100% at short range to 23% at long range, which is the inverse of the crystal's electronic permittivity, and is half way between at 0.3 Å.", "At each structure's end our DFT code searched for a lower electronic state, with the net spin free. The atoms were held in that search, so it can miss a state that is lower only once they have moved. For the states that count it found none more than 0.03 eV lower.", "With r²SCAN, VASP also relaxed the states that are stable or nearly so in a larger supercell, of 128 atoms whose images lie 11.8 Å apart, and corrected them likewise. That changed their energies by −0.03 eV at +3, +0.09 eV at +2, 0.00 eV at +1, +0.04 eV at 0, +0.07 eV at −1, +0.11 eV at −2 and +0.21 eV at −3. DD-RSH-CAM wasn't run in that cell, and its energies at those charges are given the same changes. A still larger cell might move a level by up to as much again, either way. Any other charge takes the change of the nearest one that was repeated.", "As the Fermi level rises through the gap, the defect's charge goes from +3 to +2, then +1, then 0, then −1, then −2, then −3. (+3/+2) lies 0.27 eV above the valence-band top and 5.72 eV below the conduction-band bottom. (+2/+1) lies 0.87 eV above the valence-band top and 5.12 eV below the conduction-band bottom. (+1/0) lies 1.83 eV above the valence-band top and 4.16 eV below the conduction-band bottom. (0/−1) lies 3.32 eV above the valence-band top and 2.66 eV below the conduction-band bottom. (−1/−2) lies 4.12 eV above the valence-band top and 1.87 eV below the conduction-band bottom. (−2/−3) lies 4.86 eV above the valence-band top and 1.13 eV below the conduction-band bottom.", "Counting from the valence-band top, the study from r²SCAN's energies, in HSE06's gap of 5.2 eV, has (+3/+2) at 0.11 eV; (+2/+1) at 0.71 eV; (+1/0) at 1.66 eV; (0/−1) at 2.92 eV; (−1/−2) at 3.67 eV; (−2/−3) at 4.30 eV. That puts (+3/+2) 5.12 eV, (+2/+1) 4.52 eV, (+1/0) 3.57 eV, (0/−1) 2.31 eV, (−1/−2) 1.56 eV and (−2/−3) 0.93 eV below HSE06's conduction-band bottom.", "At a charge of +1, with two unpaired electrons and 46% of the atoms' spin on one Pt, it has 4 N at 1.99 to 2.07 Å, where Al had 4 N at 1.90 Å. At a charge of +2, with one unpaired electron and 63% of the atoms' spin on one Pt and one N, it has 4 N at 1.97 Å, where Al had 4 N at 1.90 Å. At a charge of 0, with three unpaired electrons and 52% of the atoms' spin on one Pt, it has 4 N at 2.10 Å, where Al had 4 N at 1.90 Å. At a charge of +3, it has 4 N at 1.90 to 1.96 Å, where Al had 4 N at 1.90 Å. At a charge of −1, with two unpaired electrons and 58% of the atoms' spin on one Pt, it has 4 N at 2.13 to 2.17 Å, where Al had 4 N at 1.90 Å.", "The defect's own relaxation in DD-RSH-CAM gained 0.08 eV at +3, 0.05 eV at +2, 0.03 eV at +1, 0.03 eV at 0, 0.06 eV at −1, 0.05 eV at −2 and 0.03 eV at −3.", "At a charge of −1 the defect can capture a hole from the valence-band top, which frees 3.32 eV. The atoms then move, by 3.1 amu^½ Å in mass-weighted distance, and give 0.74 eV to phonons, so the emission peaks at 2.58 eV. Of that relaxation, 0.24 eV is the correction for the cell's size, mostly for the ions' polarisation beyond it. The motion and its forces are only those within the cell. By the forces that set off that motion, the phonons' mean energy is 65 meV, and so the Huang–Rhys factor is 11. That makes the band 0.52 eV wide at half its height in the cold, and 0.56 eV at 300 K. The two states' parabolas cross 2.2 eV up, which is the classical barrier to capture without light. Any error in DD-RSH-CAM's gap passes into these energies. Stiff modes rule the phonons' mean energy, so the Huang–Rhys factor is a lower bound. This isn't the light of a transition within Pt's own d or f shells, which wasn't calculated. This hybrid's light, as it's calculated here, wasn't checked against measurement.", "Where Pt has a partly filled d or f shell, its levels are less sure, since its starting structures and spins come from semilocal functionals, and a hybrid too can misplace such a shell. That near the valence-band top, and at so high a charge, (+3/+2) may not lie in the gap at all, given the error of the correction for the cell's size."]}, "run_times": ["HSE06 single point, with a search for lower states, in our DFT code (64 atoms): 99 s on 8 vCPUs (AMD EPYC).", "HSE06 relaxation, with a search for lower states, in our DFT code, 8 runs (64 atoms): 53 to 399 s each on 8 vCPUs (AMD EPYC).", "HSE06 band edges of the host in our DFT code (16 atoms): 16 s on 16 vCPUs (AMD EPYC).", "HSE06 relaxation of the host's own cell in our DFT code (16 atoms): 155 s on 8 vCPUs (Intel Xeon).", "HSE06 band edges of the host in our DFT code (16 atoms): 84 s on 8 vCPUs (Intel Xeon).", "DD-RSH-CAM single point, with a search for lower states, in our DFT code (64 atoms): 124 s on 8 vCPUs (AMD EPYC).", "DD-RSH-CAM relaxation, with a search for lower states, in our DFT code, 8 runs (64 atoms): 70 to 712 s each on 8 vCPUs (AMD EPYC).", "DD-RSH-CAM band edges of the host in our DFT code (16 atoms): 28 s on 16 vCPUs (AMD EPYC).", "DD-RSH-CAM relaxation of the host's own cell in our DFT code (16 atoms): 94 s on 8 vCPUs (AMD EPYC).", "DD-RSH-CAM band edges of the host in our DFT code (16 atoms): 79 s on 8 vCPUs (AMD EPYC).", "HSE06 single point, with a search for lower states, in our DFT code (64 atoms): 19 s on one H200.", "DD-RSH-CAM single point, with a search for lower states, in our DFT code (64 atoms): 20 s on one H200.", "HSE06 single point of a reference in our DFT code, 2 runs (1 atoms): 12 to 16 s each on 8 vCPUs (AMD EPYC).", "r²SCAN single point, with a search for lower states, in our DFT code, 8 runs (64 atoms): 21 to 53 s each on 8 vCPUs (AMD EPYC).", "r²SCAN single point of a reference in our DFT code, 2 runs (1 atoms): 3 s each on 8 vCPUs (AMD EPYC).", "G₀W₀ of the host in our DFT code (16 atoms): 18 s on 16 vCPUs (AMD EPYC).", "G₀W₀ of a doped supercell in our DFT code, 2 runs (64 atoms): 21 to 49 s each on 16 vCPUs (AMD EPYC)."]}